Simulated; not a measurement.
{"formula": "Ba3Ca2Si2N6", "space_group": "C2/c", "property": "elastic stiffness", "method": {"name": "r²SCAN, from the stresses under strains of about 1% with the atoms relaxed, at 0 K", "program": "dft", "known_error": "In our tests of r²SCAN on semiconductors and insulators without moments, the bulk modulus was typically 6% from the measured one (167 crystals), and the shear modulus 4%, mostly too high (57)."}, "notes": ["The constants are the independent ones, in Voigt's notation, with x along a and y in the plane of a and b.", "The first three moduli are a polycrystal's, as Hill's means of Reuss's and Voigt's bounds, and they give the sound speeds and the Debye temperature. The hydrostatic bulk modulus is a single crystal's, in the limit of zero pressure. The minimum conductivity is Cahill's estimate of what vibrations alone would carry in the same solid fully disordered, at high temperature, and isn't the crystal's.", "An elastically stable crystal can still have unstable vibrations.", "The remaining notes are on the crystal's structure and ground state.", "The gap in r²SCAN is typically 20 to 30% too narrow, by our tests."], "structure": {"cell": {"a": 10.059, "b": 6.834, "c": 13.287, "beta": 101.49}, "sites": [["Ba", "4e", 0, 0.0964, 0.25], ["Ba", "8f", 0.0599, 0.2373, 0.9923], ["Ca", "8f", 0.152, 0.4405, 0.7173], ["Si", "8f", 0.2209, 0.3511, 0.4205], ["N", "8f", 0.0637, 0.4535, 0.3707], ["N", "8f", 0.1671, 0.1037, 0.6614], ["N", "8f", 0.2125, 0.0908, 0.4462]], "relaxed_in": "r²SCAN", "starting_structure": "a calculated one from the Materials Project"}, "values": {"bulk_modulus_GPa": 83.4, "shear_modulus_GPa": 35.6, "young_modulus_GPa": 93.4, "poisson_ratio": 0.31, "elastically_stable": true, "elastic_constants_GPa": {"C11": 164, "C12": 70.6, "C13": 45.0, "C22": 108, "C23": 57.9, "C33": 138, "C44": 38.2, "C55": 31.3, "C66": 38.9, "C15": 2.8, "C25": -9.2, "C35": 5.8, "C46": -5.3}, "density_g_per_cm3": 4.69, "hydrostatic_bulk_modulus_GPa": 82.6, "bulk_modulus_bounds_GPa": [82.6, 84.1], "shear_modulus_bounds_GPa": [33.6, 37.5], "universal_anisotropy_index": 0.59, "bulk_over_shear_modulus": 2.35, "young_moduli_along_x_y_z_GPa": [115, 61.5, 104], "linear_compressibilities_along_x_y_z_per_TPa": [2.67, 5.36, 4.09], "longitudinal_sound_speed_km_per_s": 5.28, "transverse_sound_speed_km_per_s": 2.75, "mean_sound_speed_km_per_s": 3.08, "debye_temperature_K": 355, "minimum_lattice_thermal_conductivity_W_per_m_K": 0.9}, "ground_state": {"method": "r²SCAN", "program": "dft", "energy_above_hull_meV_per_atom": 0, "magnetic_order": "none"}, "run_times": {"this_property": ["r²SCAN relaxation in a fixed cell for the elastic constants, 9 runs (26 atoms, 42 k-points): from 32 s (5 steps) to 2.8 min (7 steps) on 16 vCPUs (Intel Xeon), summing to 11 min."]}}